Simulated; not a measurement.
{"material": "amorphous SiO₂/largely crystalline HfO₂ with an oxide layer of 75% Al and 25% Sc", "family": "dipole layers between amorphous silica and largely crystalline hafnia", "design": {"dopant": "Sc", "codopant": "Al", "share": 75}, "added_cations_1e14_per_cm2": {"Al": 5.44, "Sc": 1.81}, "method": "Learned potentials made this structure. NEP89 quenched the two films, and PET-MAD relaxed them, and then, with every mass set to 25 u, melted the middle of the stack at 5000 K, held it at 3200 K for 4.5 ps, cooled it to 1400 K in 9 ps and then to 100 K, and relaxed it. r²SCAN at 500 eV (PAW, Γ point, dipole correction) then relaxed it for up to 12 steps, towards 0.12 eV/Å. Atoms tagged 0 stayed where the potentials put them, and those tagged 2 moved as one body. The undoped stacks' and crystalline oxides' values were calculated beforehand in the DFT code, with the same PAW files. A threshold shift is the vacuum step of a blank, which is the same stack with a layer of HfO₂, less this stack's.", "check_against_measurements": "This method missed its check: for six elements, differences between mean shifts were 0.32 V off, where 0.25 was allowed and predicting no change gives 0.44. That supports a large change's direction, and not its size. The other quantities are unchecked. Measured with Al alone, in other stacks: +40 mV for each 10¹⁴/cm² (Suarez-Segovia et al., IEEE Electron Device Letters), and +0.12 V for 0.56 nm of its oxide (Zheng et al., IEEE Transactions on Electron Devices, 2022). Measured with Sc alone, in other stacks: −0.05 V for a whole film of its oxide, with fixed charge taken out (Adachi et al., ECS Transactions 11(4), 157, 2007).", "limits": "There is no silicon channel, gate metal or fixed charge, and the layer was put at the interface by hand. The potentials have no explicit long-range electrostatics. PET-MAD's energies favour large dipoles more than r²SCAN's do, so it probably exaggerates differences between layers. The slab's free faces can set its gap. The melt's height is fixed by an assumed volume for each oxide, which the added thickness mostly repeats.", "note": "This is one small glass. Its step scatters from glass to glass by 0.6 to 1.2 V, depending on the layer, so only the mean of many is a prediction. A state's shares are as the DFT code divides it among the atoms, and another division would give other shares.", "zero_of_the_shifts": "The blank only adds HfO₂ to HfO₂, which should shift nothing, yet its vacuum step lies 0.26 ± 0.05 V from that of the stack with no layer, for an unknown cause. So the zero of these shifts is unsure by about that much, and those from the blank were mostly more negative than the measured ones.", "threshold_shift_of_all_cells_V": {"mean": 0.098, "standard_error": 0.076, "cells": 128, "mean_from_the_stack_with_no_layer": 0.363}, "r2SCAN": {"vacuum_step_hafnia_less_silica_eV": -1.53, "slab_gap_eV": 3.942, "highest_filled_state_shares": {"O": 0.94, "Si": 0.0, "Hf": 0.05, "Al": 0.01, "Sc": 0.0}, "lowest_empty_state_shares": {"O": 0.32, "Si": 0.01, "Hf": 0.28, "Al": 0.01, "Sc": 0.37}, "threshold_shift_V": -0.331, "largest_force_left_eV_per_angstrom": 0.089, "dopants": {"Al": {"effective_coordination_number": 4.43, "oxygen_bond_angstrom": 1.811, "share_of_its_oxygens_on_Si": 0.24, "share_of_its_oxygens_on_Hf": 0.76}, "Sc": {"effective_coordination_number": 4.35, "oxygen_bond_angstrom": 2.065, "share_of_its_oxygens_on_Si": 0.6, "share_of_its_oxygens_on_Hf": 0.6}}, "Si_O_Si_bridges": 42, "oxygens_on_one_Si": 12, "O_O_bonds": 0}, "structure_from_the_learned_potentials": {"cell_angstrom": [10.5, 10.5, 28.0], "elements": "O O O O Si O Si O O O O O Si O O Si Si Si O Si Si O O O Si O Si O O Si O O O Si O O O O O Si Si O O Si O O O O O Si Si O O O O O O Si Si O Si O O O Si Si O O Si O O Si O Hf Hf O O O O O O O O O O O O Hf O O Hf Hf O O O Hf Hf O O Hf O Hf Hf O Hf Hf Hf Hf O O Hf O Hf O O O O O O O O O O Hf O O O O Hf Hf Hf Hf O O O O Hf O Hf O O Hf O O Al Al Al O O O Al O O O O Sc O O Al Al Sc O O O", "tags": "01001111001000010100011011110001001000001110110010001011111100011010110121211222221112211222122211121112112111222212111121112122211212222221211111111111111111111111", "positions_angstrom": [[7.958, 3.794, 7.501], [6.199, 8.494, 9.812], [5.118, 6.359, 5.201], [9.864, 5.05, 5.95], [2.953, 9.591, 9.494], [0.846, 2.756, 9.667], [3.199, 4.327, 10.934], [6.356, 1.892, 11.555], [9.252, 0.925, 7.652], [0.346, 1.408, 5.519], [4.813, 4.3, 11.434], [6.62, 9.999, 7.515], [1.799, 3.466, 8.463], [5.679, 4.941, 7.29], [5.818, 0.955, 5.342], [0.928, 6.507, 11.268], [1.825, 1.175, 6.197], [8.068, 8.377, 14.668], [1.164, 7.209, 6.408], [4.845, 2.131, 5.893], [5.746, 4.946, 5.657], [6.466, 3.633, 9.571], [7.411, 4.264, 12.05], [1.703, 10.051, 6.202], [0.982, 1.252, 10.327], [8.871, 7.956, 13.347], [7.111, 8.153, 11.092], [6.333, 7.146, 12.053], [5.318, 7.782, 7.53], [0.31, 5.913, 6.982], [3.46, 8.271, 5.856], [2.462, 3.501, 12.083], [8.858, 8.914, 8.681], [5.643, 9.071, 8.464], [3.16, 8.664, 10.851], [2.117, 8.838, 8.281], [7.311, 4.863, 5.192], [4.976, 3.59, 5.141], [1.847, 2.175, 7.485], [2.095, 8.552, 6.683], [9.46, 7.526, 9.284], [7.816, 9.958, 14.828], [7.911, 0.699, 9.879], [9.296, 1.217, 6.023], [7.229, 9.645, 11.8], [3.135, 3.82, 9.362], [4.357, 10.012, 8.782], [9.771, 6.56, 8.007], [8.363, 7.278, 10.465], [6.4, 3.652, 7.974], [5.002, 7.804, 5.93], [8.697, 2.614, 5.447], [0.393, 7.4, 10.041], [8.28, 0.032, 5.473], [10.419, 0.166, 9.782], [8.7, 1.164, 12.482], [2.326, 5.744, 10.88], [9.054, 0.02, 8.953], [7.516, 0.715, 11.46], [1.324, 7.619, 12.418], [6.719, 10.214, 5.878], [3.318, 1.574, 5.619], [5.481, 2.404, 7.403], [0.78, 1.228, 11.934], [10.157, 1.55, 13.064], [8.514, 4.124, 6.004], [2.385, 0.53, 9.966], [6.064, 8.851, 5.253], [6.274, 3.498, 11.165], [9.143, 7.843, 15.821], [1.253, 4.799, 7.714], [2.857, 8.266, 12.418], [6.213, 2.453, 21.036], [6.898, 0.819, 15.837], [7.678, 2.45, 22.428], [7.761, 0.736, 17.92], [4.653, 2.996, 17.059], [0.96, 5.953, 21.039], [0.96, 9.457, 21.035], [0.963, 2.456, 21.045], [8.936, 9.466, 20.838], [3.724, 7.707, 22.794], [7.427, 3.584, 18.092], [0.124, 1.085, 14.513], [7.677, 2.586, 15.455], [6.53, 4.198, 22.858], [3.687, 9.467, 20.839], [2.696, 9.388, 15.367], [9.826, 2.971, 16.923], [3.722, 4.205, 22.805], [5.1, 7.701, 21.329], [7.682, 5.95, 22.427], [6.616, 7.543, 14.884], [1.285, 7.706, 22.848], [8.938, 2.454, 20.846], [5.094, 0.703, 21.328], [4.047, 2.674, 15.184], [5.962, 9.584, 16.941], [2.682, 0.449, 18.799], [10.344, 0.706, 21.33], [10.284, 8.103, 18.717], [5.868, 7.413, 16.855], [0.935, 9.774, 18.472], [6.535, 7.701, 22.854], [0.739, 4.283, 17.676], [2.825, 6.206, 15.185], [7.683, 9.454, 22.424], [8.898, 2.37, 18.677], [4.704, 5.922, 17.72], [10.262, 0.753, 19.186], [2.432, 5.953, 22.424], [6.21, 9.452, 21.039], [2.431, 2.454, 22.433], [8.97, 4.205, 22.802], [10.177, 3.932, 19.277], [1.278, 0.703, 22.857], [6.688, 5.425, 16.542], [10.183, 3.232, 13.05], [9.688, 5.624, 17.159], [1.083, 10.212, 16.565], [8.969, 0.702, 22.803], [3.989, 7.882, 15.93], [4.926, 3.929, 19.294], [3.116, 6.271, 18.766], [6.527, 0.703, 22.854], [8.888, 5.224, 14.356], [3.72, 0.706, 22.801], [1.282, 4.207, 22.859], [10.347, 7.706, 21.326], [3.368, 2.546, 18.713], [6.812, 9.665, 18.756], [10.346, 4.202, 21.334], [5.092, 8.187, 19.052], [8.937, 5.956, 20.842], [8.974, 7.707, 22.795], [3.69, 5.951, 20.842], [2.431, 9.458, 22.423], [3.687, 2.458, 20.847], [5.094, 4.199, 21.333], [4.29, 4.802, 14.687], [6.211, 5.949, 21.042], [8.338, 4.311, 16.113], [2.065, 5.803, 17.022], [2.027, 2.903, 14.758], [3.832, 9.575, 19.064], [5.794, 4.325, 17.797], [9.233, 7.311, 17.539], [2.905, 9.53, 13.41], [1.478, 7.803, 15.104], [2.546, 8.298, 18.63], [1.336, 1.5, 15.808], [5.42, 1.415, 14.681], [3.735, 7.077, 13.191], [10.259, 5.627, 11.968], [1.821, 2.542, 17.302], [10.349, 6.924, 14.168], [3.062, 0.863, 15.634], [2.351, 4.342, 19.037], [1.387, 3.793, 13.407], [9.009, 4.583, 12.713], [5.554, 6.236, 13.47], [7.564, 7.821, 18.04], [1.321, 5.379, 14.164], [5.175, 0.392, 19.223]]}, "structure_after_r2SCAN": {"cell_angstrom": [10.5, 10.5, 28.0], "elements": "O O O O Si O Si O O O O O Si O O Si Si Si O Si Si O O O Si O Si O O Si O O O Si O O O O O Si Si O O Si O O O O O Si Si O O O O O O Si Si O Si O O O Si Si O O Si O O Si O Hf Hf O O O O O O O O O O O O Hf O O Hf Hf O O O Hf Hf O O Hf O Hf Hf O Hf Hf Hf Hf O O Hf O Hf O O O O O O O O O O Hf O O O O Hf Hf Hf Hf O O O O Hf O Hf O O Hf O O Al Al Al O O O Al O O O O Sc O O Al Al Sc O O O", "tags": "01001111001000010100011011110001001000001110110010001011111100011010110121211222221112211222122211121112112111222212111121112122211212222221211111111111111111111111", "positions_angstrom": [[7.958, 3.794, 7.501], [6.224, 8.481, 9.788], [5.118, 6.359, 5.201], [9.864, 5.05, 5.95], [2.949, 9.606, 9.475], [0.835, 2.768, 9.653], [3.198, 4.355, 10.885], [6.288, 1.888, 11.514], [9.252, 0.925, 7.652], [0.346, 1.408, 5.519], [4.792, 4.3, 11.4], [6.62, 9.999, 7.515], [1.799, 3.466, 8.463], [5.679, 4.941, 7.29], [5.818, 0.955, 5.342], [0.95, 6.532, 11.183], [1.825, 1.175, 6.197], [8.038, 8.498, 14.503], [1.164, 7.209, 6.408], [4.845, 2.131, 5.893], [5.746, 4.946, 5.657], [6.462, 3.638, 9.559], [7.369, 4.275, 12.0], [1.703, 10.051, 6.202], [0.962, 1.261, 10.312], [8.845, 8.046, 13.191], [7.123, 8.15, 11.077], [6.333, 7.117, 11.996], [5.318, 7.782, 7.53], [0.31, 5.913, 6.982], [3.46, 8.271, 5.856], [2.43, 3.545, 12.022], [8.858, 8.914, 8.681], [5.643, 9.071, 8.464], [3.181, 8.662, 10.8], [2.117, 8.838, 8.281], [7.311, 4.863, 5.192], [4.976, 3.59, 5.141], [1.847, 2.175, 7.485], [2.095, 8.552, 6.683], [9.462, 7.534, 9.273], [7.774, 10.077, 14.644], [7.846, 0.688, 9.827], [9.296, 1.217, 6.023], [7.17, 9.656, 11.772], [3.147, 3.812, 9.33], [4.357, 10.012, 8.782], [9.771, 6.56, 8.007], [8.378, 7.271, 10.458], [6.4, 3.652, 7.974], [5.002, 7.804, 5.93], [8.697, 2.614, 5.447], [0.413, 7.461, 9.989], [8.28, 0.032, 5.473], [10.376, 0.185, 9.801], [8.661, 1.199, 12.369], [2.353, 5.78, 10.799], [9.029, 0.021, 8.946], [7.452, 0.719, 11.404], [1.326, 7.637, 12.342], [6.719, 10.214, 5.878], [3.318, 1.574, 5.619], [5.481, 2.404, 7.403], [0.768, 1.271, 11.916], [10.091, 1.602, 12.986], [8.514, 4.124, 6.004], [2.36, 0.536, 9.941], [6.064, 8.851, 5.253], [6.236, 3.494, 11.139], [9.111, 7.987, 15.664], [1.253, 4.799, 7.714], [2.857, 8.292, 12.354], [6.125, 2.582, 20.808], [6.837, 0.925, 15.644], [7.59, 2.579, 22.201], [7.67, 0.866, 17.718], [4.558, 3.086, 16.839], [0.872, 6.082, 20.812], [0.873, 9.586, 20.808], [0.875, 2.585, 20.818], [8.848, 9.595, 20.611], [3.636, 7.836, 22.567], [7.338, 3.703, 17.863], [0.013, 1.136, 14.441], [7.613, 2.691, 15.226], [6.442, 4.327, 22.63], [3.599, 9.596, 20.612], [2.64, 9.453, 15.262], [9.745, 3.084, 16.721], [3.635, 4.334, 22.578], [5.012, 7.83, 21.102], [7.595, 6.079, 22.2], [6.599, 7.663, 14.736], [1.198, 7.834, 22.62], [8.851, 2.583, 20.619], [5.006, 0.832, 21.1], [3.953, 2.726, 14.97], [5.9, 9.697, 16.741], [2.598, 0.552, 18.61], [10.256, 0.835, 21.103], [10.221, 8.177, 18.574], [5.81, 7.517, 16.681], [0.858, 9.87, 18.317], [6.448, 7.83, 22.626], [0.673, 4.388, 17.473], [2.79, 6.28, 15.011], [7.595, 9.583, 22.197], [8.824, 2.494, 18.46], [4.648, 6.023, 17.531], [10.174, 0.874, 18.969], [2.345, 6.082, 22.197], [6.122, 9.581, 20.812], [2.343, 2.583, 22.206], [8.882, 4.334, 22.574], [10.088, 4.059, 19.058], [1.191, 0.832, 22.63], [6.568, 5.497, 16.254], [10.112, 3.282, 12.952], [9.616, 5.74, 16.948], [1.005, 10.283, 16.421], [8.882, 0.831, 22.576], [3.948, 7.957, 15.78], [4.846, 4.05, 19.068], [3.045, 6.365, 18.553], [6.439, 0.832, 22.626], [8.831, 5.347, 14.184], [3.633, 0.835, 22.574], [1.194, 4.336, 22.632], [10.26, 7.835, 21.099], [3.288, 2.648, 18.506], [6.739, 9.793, 18.548], [10.259, 4.331, 21.106], [5.026, 8.31, 18.841], [8.849, 6.085, 20.615], [8.887, 7.836, 22.568], [3.602, 6.08, 20.614], [2.344, 9.586, 22.196], [3.6, 2.587, 20.62], [5.007, 4.328, 21.106], [4.21, 4.843, 14.531], [6.123, 6.078, 20.815], [8.26, 4.407, 15.912], [2.001, 5.906, 16.841], [1.92, 2.97, 14.631], [3.758, 9.69, 18.842], [5.698, 4.423, 17.556], [9.171, 7.416, 17.368], [2.89, 9.575, 13.318], [1.429, 7.882, 14.975], [2.484, 8.41, 18.413], [1.256, 1.563, 15.675], [5.347, 1.481, 14.495], [3.737, 7.108, 13.112], [10.28, 5.612, 11.817], [1.716, 2.62, 17.153], [10.306, 7.015, 14.061], [2.987, 0.937, 15.49], [2.266, 4.446, 18.843], [1.3, 3.869, 13.286], [8.979, 4.645, 12.578], [5.575, 6.242, 13.436], [7.506, 7.932, 17.853], [1.25, 5.446, 14.057], [5.093, 0.52, 18.998]]}, "run_times": ["melt and quench of 2 cells with the learned potential PET-MAD, 64 runs (164 atoms): 2,439 to 7,395 s each on 4 vCPUs (AMD EPYC, Intel Xeon).", "r²SCAN relaxation, 128 runs (164 atoms): 96 to 941 s each on 16 vCPUs (AMD EPYC, Intel Xeon).", "HSE06 single point, 4 runs (164 atoms): 360 to 808 s each on 16 vCPUs (AMD EPYC, Intel Xeon)."]}